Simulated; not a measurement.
{"capacitor": "A film of wurtzite Al₀.₆₇Sc₀.₃₃N (0001), 8 cation planes thick, at the polar bulk's lattice, between Pt(111) electrodes, with 1/3 N removed and 1/3 O added for each outermost cation at the top face", "model": "It's a periodic stack at 0 K, which starts as one domain with abrupt, coherent interfaces, though the search may move their outermost anions. One slab of the electrode joins the film's top to the next image's bottom, which shorts the capacitor. The cell's area is 27.6 Å², each plane has 3 of the film's cations, and the electrodes are strained onto it. The alloy is one ordered arrangement, with the same composition in every layer, and its rarer cations in zigzag chains of neighbours across the film, so its gap can differ from a random alloy's. Unless a change is named, the film starts stoichiometric, in whole bilayers. Polarisation is counted from the flat, layered form's, so it points to the metal-polar face.", "method": "Plane-wave PAW DFT in VASP 6.6.1 at 520 eV, with 6 irreducible k-points, Gaussian smearing of 0.15 eV and no spin. For each face the learned potential PET-MAD proposed structures, from a basin-hopping search of the registry and the outermost atoms' places, at one orientation of the electrode. Where it found several low ones, they were ranked by three DFT steps each, in a film of 6 cation planes whose middle was held as in the bulk. The whole stack's atoms and its third cell vector were then relaxed in r²SCAN+rVV10, with PET-MAD proposing the steps. Every other method is a single point on that structure. A barrier is the distance from the Fermi level to the film's band edge, extrapolated to its outermost cations along the straight line of the electrostatic potential at its middle's atoms, whose slope is the field. In a polar (001) fluorite that line is fitted with a tail from each face, which falls to 31% a plane, so its field is the one that the middle would have without the faces' distortions. r²SCAN+rVV10's edges are those of a crystal that repeats the film's middle, on a Γ-centred mesh and without spin–orbit coupling. Each other method's edges are those, moved by its difference from r²SCAN+rVV10 in the bulk. r²SCAN+rVV10, PBEsol, LDA and RPBE, whose gaps are too small, are each self-consistent in the whole stack, as is TASK, whose gap is wider. The values with HSE06's edges keep r²SCAN+rVV10's potential and Fermi level in the stack. The polarisation is the Berry phase of the crystal that repeats the middle, and the displacement field adds the electrons' response to the film's field, by PBEsol's optical permittivity. A layer's offset is null where it lacks a fifth or more of the bulk's anions. A contact is a pair within 1.2 times the sum of its covalent radii, and isn't a bond where anions lie between two metals.", "known_errors": "These ideal interfaces miss our marks against measured ones, which are rough, oxidised and full of defects. Our 52 barriers with HSE06's edges are a mean of 0.6 eV (28%) off, counting three that we couldn't calculate as wholly wrong, and their changes between electrodes 0.47 eV (94%), with 71% of signs right. In GaN the Fermi level always came out too near the valence band, by up to 1.2 eV. In our own tests, HSE06 in the whole stack differed from its edges alone by a mean of 0.15 eV, and by up to 0.7 (25%). An electrode twice as thick moved two stacks' barriers by up to 0.07 eV (3%), and Quantum ESPRESSO matched VASP's PBEsol barriers to a mean of 0.01 eV (under 1%). The barriers' changes on switching also miss our mark. Eight are a mean of 0.7 eV (130%) from measured ones, which is worse than guessing no change. SrRuO₃'s screening length on BaTiO₃ is 2.1 and 3.4 times two measured ones. An electrode twice as thick moved two stacks' changes by 0.05 eV (14 and 10%). The four built-in voltages that we checked against measurements were a mean of 1.3 V (about 190%) off, and two had the wrong sign. These energies have no measured values to be checked against. Faces of nearly the same energy can have very different barriers, and the search can miss a lower one. Between HfO₂, Hf₀.₅Zr₀.₅O₂ and ZrO₂ on one electrode, beyond the usual shift between those films, 30% of the barriers differed by over 0.25 eV (14% of their mean), and the worst by 2.5 eV, which can reverse the change on switching. So such a difference may come from the face that was found, and not from the film or electrode.", "numerical_checks": {"polarised_upwards": "The relaxation took 5 DFT points, and left a largest force of 0.025 eV/Å. A single point with spin ended with moments of up to 0.21 µB, on Pt, and an energy 0.012 eV a cell lower. A finer k-mesh moves PBEsol's barriers by up to 0.020 eV (0.7% of its gap), and the voltage across the film from -0.285 to -0.296 V (by 4%). Spin moves r²SCAN+rVV10's barriers by up to 0.006 eV (0.2% of its gap), and the voltage across the film from -0.333 to -0.339 V (by 2%).", "polarised_downwards": "The relaxation took 4 DFT points, and left a largest force of 0.016 eV/Å. A single point with spin ended with moments of up to 0.30 µB, on Pt, and an energy 0.033 eV a cell lower. A finer k-mesh moves PBEsol's barriers by up to 0.012 eV (0.4% of its gap), and the voltage across the film from -0.165 to -0.172 V (by 4%). Spin moves r²SCAN+rVV10's barriers by up to 0.009 eV (0.3% of its gap), and the voltage across the film from -0.195 to -0.203 V (by 4%)."}, "the_film's_bulk": {"lattice": "stress-free", "atoms_in_its_cell": 12, "that_cell's_r²SCAN+rVV10_edges_A": [5.636, 5.657, 4.96], "angles_deg": [90.0, 90.0, 119.9], "gaps_eV": {"r²SCAN+rVV10": 3.28, "PBEsol": 2.8, "LDA": 2.75, "RPBE": 2.94, "TASK": 3.93, "HSE06": 4.2}, "the_polar_phase's_r²SCAN+rVV10_polarisation_across_the_film_uC_per_cm2": 106.3, "its_PBEsol_optical_permittivity": 5.7}, "the_electrodes": {"crystal": "fcc Pt", "face": "Pt(111)", "r²SCAN+rVV10_bulk_a_b_c_A": [3.935, 3.935, 3.935], "principal_strains_to_fit_the_film_percent": [1.8, 1.3], "atomic_planes": 5, "atoms_in_its_first_plane": {"Pt": 4}}, "on_switching": {"about": "Each polarity has its own lowest interfaces, so these include any change in their bonding or registry, which a real electrode may not follow. The effective screening length is ε₀ times the barrier's change over the displacement field's, and is negative where that bonding outweighs the imperfect screening.", "the_bottom_electrode": {"electron_barrier_with_the_polarisation_pointing_away_less_towards_it_eV": {"r²SCAN+rVV10": -0.41, "PBEsol": -0.38, "LDA": -0.36, "RPBE": -0.38, "TASK": -0.43, "the_methods_agree_in_sign": "yes", "PBEsol_on_a_finer_k-mesh": -0.39, "r²SCAN+rVV10_with_spin": -0.41}, "r²SCAN+rVV10_effective_screening_length_A": -0.017}, "the_top_electrode": {"electron_barrier_with_the_polarisation_pointing_away_less_towards_it_eV": {"r²SCAN+rVV10": 0.55, "PBEsol": 0.5, "LDA": 0.53, "RPBE": 0.51, "TASK": 0.61, "the_methods_agree_in_sign": "yes", "PBEsol_on_a_finer_k-mesh": 0.51, "r²SCAN+rVV10_with_spin": 0.54}, "r²SCAN+rVV10_effective_screening_length_A": 0.023}, "built-in_voltage_as_the_top's_electron_barrier_less_the_bottom's_interpolated_to_no_displacement_field_V": {"r²SCAN+rVV10": -0.27, "PBEsol": -0.23, "LDA": -0.23, "RPBE": -0.24, "TASK": -0.31, "the_methods_agree_in_sign": "yes"}, "mean_of_the_two_electron_barriers_upwards_less_downwards_eV": {"r²SCAN+rVV10": -0.48, "PBEsol": -0.44, "LDA": -0.45, "RPBE": -0.45, "TASK": -0.52, "the_methods_agree_in_sign": "yes"}, "energy_polarised_upwards_less_downwards_J_per_m2": {"r²SCAN+rVV10": 0.0, "the_methods_agree_in_sign": "no", "PBEsol_on_a_finer_k-mesh": 0.0, "r²SCAN+rVV10_with_spin": 0.02}, "r²SCAN+rVV10_voltage_on_the_top_electrode_that_would_make_both_equally_stable_to_first_order_V": 0.0}, "what_the_change_does": {"about": "These are against the same capacitor with no change. The changed face was searched afresh, so they include any change in its reconstruction or registry, which can outweigh a small change's own effect. The N goes to N₂ and the O comes from O₂ at 0 K, with no zero-point energy or correction of the molecule's binding.", "without_the_change": "It stays polar, with 102% of the bulk's polarisation across its middle.", "polarised_upwards": {"outcome": "It stays polar, with 98% of the bulk's polarisation across its middle.", "shift_of_the_top's_electron_barrier_eV": {"r²SCAN+rVV10": -0.75, "PBEsol": -0.68, "LDA": -0.69, "RPBE": -0.69, "TASK": -0.84, "the_methods_agree_in_sign": "yes"}, "energy_of_the_change_eV_for_each_atom_replaced": {"r²SCAN+rVV10": -3.61, "PBEsol": -3.49, "LDA": -3.6, "RPBE": -3.45, "the_methods_agree_in_sign": "yes", "PBEsol_on_a_finer_k-mesh": -3.47, "r²SCAN+rVV10_with_spin": -3.62}}, "polarised_downwards": {"outcome": "It stays polar, with 101% of the bulk's polarisation across its middle.", "shift_of_the_top's_electron_barrier_eV": {"r²SCAN+rVV10": 0.14, "PBEsol": 0.16, "LDA": 0.15, "RPBE": 0.15, "TASK": 0.14, "the_methods_agree_in_sign": "yes"}, "energy_of_the_change_eV_for_each_atom_replaced": {"r²SCAN+rVV10": -3.62, "PBEsol": -3.42, "LDA": -3.48, "RPBE": -3.62, "the_methods_agree_in_sign": "yes", "PBEsol_on_a_finer_k-mesh": -3.46, "r²SCAN+rVV10_with_spin": -3.65}}}, "polarised_upwards": {"outcome": "It stays polar, with 98% of the bulk's polarisation across its middle.", "between_the_outermost_cation_planes_A": 17.5, "barriers_at_the_bottom_and_top_eV": {"HSE06's edges on r²SCAN+rVV10's line-up": {"for_electrons": [2.14, 1.81], "for_holes": [2.0, 2.33]}, "r²SCAN+rVV10": {"for_electrons": [1.8, 1.47], "for_holes": [1.42, 1.75]}, "PBEsol": {"for_electrons": [1.49, 1.2], "for_holes": [1.25, 1.53]}, "LDA": {"for_electrons": [1.45, 1.14], "for_holes": [1.23, 1.54]}, "RPBE": {"for_electrons": [1.59, 1.29], "for_holes": [1.29, 1.59]}, "TASK": {"for_electrons": [2.28, 1.89], "for_holes": [1.58, 1.98]}, "PBEsol_on_a_finer_k-mesh": {"for_electrons": [1.48, 1.18], "for_holes": [1.26, 1.55]}, "r²SCAN+rVV10_with_spin": {"for_electrons": [1.8, 1.46], "for_holes": [1.42, 1.76]}}, "upward_field_in_the_film_MV_per_cm": {"r²SCAN+rVV10": -1.9, "PBEsol": -1.6, "LDA": -1.8, "RPBE": -1.7, "TASK": -2.3}, "r²SCAN+rVV10_in_the_middle": {"upward_polarisation_of_its_structure_at_no_field_uC_per_cm2": 104.2, "upward_displacement_field_uC_per_cm2": 103.3, "strain_across_the_film_percent": -0.2}, "r²SCAN+rVV10_cation_planes_from_the_bottom": {"height_A": [0.0, 2.5, 4.98, 7.45, 9.93, 12.41, 14.87, 17.5], "cations'_offset_above_their_layer's_anions_A": [0.43, 0.5, 0.49, 0.49, 0.49, 0.49, 0.49, null], "that_offset_in_the_bulk_A": [0.5, 0.5, 0.5, 0.5, 0.5, 0.5, 0.5, 0.5], "states_at_the_Fermi_level_per_eV_and_cation": [0.021, 0.0029, 0.00033, 7.1e-05, 8.5e-05, 0.00049, 0.0028, 0.022], "cations'_mean_Bader_charge_e": [2.23, 2.23, 2.23, 2.23, 2.23, 2.23, 2.24, 2.19]}, "r²SCAN+rVV10_interfaces": {"bottom": {"outermost_cations_to_the_electrode's_first_plane_A": 2.57, "that_plane's_buckling_A": 0.39, "outermost_non-metals'_heights_beyond_those_cations_A": {"N": [0.3, 0.49, 0.49]}, "contacts_from_the_film_to_the_electrode": [{"pair": "N–Pt", "per_nm2": 10.9, "shortest_and_mean_A": [2.09, 2.13]}, {"pair": "Sc–Pt", "per_nm2": 14.5, "shortest_and_mean_A": [2.65, 3.31]}, {"pair": "Al–Pt", "per_nm2": 21.7, "shortest_and_mean_A": [3.01, 3.04]}], "Bader_charge_of_the_electrode's_nearer_half_e_per_nm2": 0.57, "outermost_non-metals'_mean_Bader_charges_e": {"N": -1.83}, "search": "PET-MAD relaxed 192 structures, and DFT tried 4. In J/m² over the chosen one they had 0.00, 0.01, 0.24, 0.23 in r²SCAN+rVV10, roughly, and 0.00, 0.07, 0.19, 0.21 on PET-MAD."}, "top": {"outermost_cations_to_the_electrode's_first_plane_A": 2.3, "that_plane's_buckling_A": 0.09, "outermost_non-metals'_heights_beyond_those_cations_A": {"N": [-0.68, -0.67], "O": [-0.68]}, "contacts_from_the_film_to_the_electrode": [{"pair": "Al–Pt", "per_nm2": 14.5, "shortest_and_mean_A": [2.42, 2.66]}, {"pair": "Sc–Pt", "per_nm2": 10.9, "shortest_and_mean_A": [2.77, 2.84]}], "Bader_charge_of_the_electrode's_nearer_half_e_per_nm2": -6.94, "outermost_non-metals'_mean_Bader_charges_e": {"N": -2.23, "O": -1.6}, "search": "PET-MAD relaxed 192 structures, and DFT tried 2. In J/m² over the chosen one they had 0.00, 0.24 in r²SCAN+rVV10, roughly, and 0.00, 0.28 on PET-MAD."}}, "r²SCAN+rVV10_structure": {"formula": "N23Sc8Al16O1Pt20", "cell_A": [[5.636, 0.0, 0.0], [-2.818, 4.905, 0.0], [-0.852, 0.197, 31.411]], "atoms_x_y_z_A": "Pt 2.81 3.21 -4.85; Pt 4.11 0.78 -4.85; Pt 1.38 0.87 -4.84; Pt -0.06 3.27 -4.78; Pt 2.76 4.89 -2.82; Pt 4.26 2.31 -2.51; Pt 1.45 2.57 -2.51; Pt -0.22 4.87 -2.43; N 4.54 1.84 -0.49; N 1.73 3.04 -0.49; N -0.74 4.89 -0.30; Sc 2.74 4.89 -0.17; Al -0.02 3.22 0.08; Al 2.80 1.66 0.08; N 0.06 3.11 1.97; N 2.87 1.77 1.97; N 2.65 4.89 2.09; Sc -0.92 4.89 2.45; Al 4.66 1.65 2.53; Al 1.84 3.22 2.53; N 4.59 1.76 4.42; N 1.77 3.11 4.42; N -0.83 4.89 4.62; Sc 2.72 4.89 4.93; Al -0.01 3.20 5.01; Al 2.80 1.67 5.01; N 0.06 3.10 6.89; N 2.88 1.76 6.89; N 2.65 4.89 7.10; Sc -0.90 4.89 7.39; Al 4.66 1.66 7.49; Al 1.84 3.20 7.49; N 4.58 1.76 9.37; N 1.76 3.10 9.37; N -0.83 4.88 9.57; Sc 2.72 4.88 9.87; Al -0.01 3.20 9.96; Al 2.80 1.66 9.96; N 0.07 3.10 11.84; N 2.88 1.77 11.84; N 2.65 4.88 12.08; Sc -0.88 4.88 12.33; Al 4.65 1.67 12.44; Al 1.83 3.19 12.45; N 4.57 1.77 14.32; N 1.75 3.09 14.34; N -0.82 4.89 14.49; Sc 2.73 4.89 14.72; Al -0.03 3.21 14.94; Al 2.81 1.65 14.94; N 0.05 3.10 16.82; O 2.58 4.87 16.82; N 2.90 1.76 16.83; Al 1.83 3.20 17.43; Sc -0.95 4.90 17.48; Al 4.67 1.66 17.59; Pt 0.49 1.03 19.75; Pt 3.33 0.96 19.80; Pt -0.95 3.44 19.83; Pt 1.90 3.45 19.84; Pt 1.89 0.19 22.10; Pt 3.31 2.62 22.12; Pt 0.49 2.64 22.12; Pt 4.72 0.19 22.12; Pt 1.90 1.81 24.34; Pt -2.33 4.28 24.35; Pt 0.49 4.26 24.36; Pt -0.92 1.83 24.37"}}, "polarised_downwards": {"outcome": "It stays polar, with 101% of the bulk's polarisation across its middle.", "between_the_outermost_cation_planes_A": 17.46, "barriers_at_the_bottom_and_top_eV": {"HSE06's edges on r²SCAN+rVV10's line-up": {"for_electrons": [2.55, 2.35], "for_holes": [1.72, 1.91]}, "r²SCAN+rVV10": {"for_electrons": [2.21, 2.01], "for_holes": [1.14, 1.34]}, "PBEsol": {"for_electrons": [1.87, 1.7], "for_holes": [0.99, 1.16]}, "LDA": {"for_electrons": [1.82, 1.67], "for_holes": [1.0, 1.15]}, "RPBE": {"for_electrons": [1.97, 1.8], "for_holes": [1.04, 1.2]}, "TASK": {"for_electrons": [2.71, 2.5], "for_holes": [1.28, 1.49]}, "PBEsol_on_a_finer_k-mesh": {"for_electrons": [1.87, 1.69], "for_holes": [1.0, 1.17]}, "r²SCAN+rVV10_with_spin": {"for_electrons": [2.21, 2.0], "for_holes": [1.14, 1.35]}}, "upward_field_in_the_film_MV_per_cm": {"r²SCAN+rVV10": -1.1, "PBEsol": -0.9, "LDA": -0.9, "RPBE": -1.0, "TASK": -1.2}, "r²SCAN+rVV10_in_the_middle": {"upward_polarisation_of_its_structure_at_no_field_uC_per_cm2": -107.7, "upward_displacement_field_uC_per_cm2": -108.3, "strain_across_the_film_percent": 0.1}, "r²SCAN+rVV10_cation_planes_from_the_bottom": {"height_A": [0.0, 2.54, 5.01, 7.49, 9.97, 12.46, 14.96, 17.46], "cations'_offset_above_their_layer's_anions_A": [-0.56, -0.51, -0.51, -0.51, -0.51, -0.52, -0.52, null], "that_offset_in_the_bulk_A": [-0.5, -0.5, -0.5, -0.5, -0.5, -0.5, -0.5, -0.5], "states_at_the_Fermi_level_per_eV_and_cation": [0.019, 0.011, 0.00084, 0.00035, 8.2e-05, 0.00032, 0.0024, 0.02], "cations'_mean_Bader_charge_e": [2.19, 2.23, 2.23, 2.23, 2.23, 2.22, 2.23, 2.25]}, "r²SCAN+rVV10_interfaces": {"bottom": {"outermost_cations_to_the_electrode's_first_plane_A": 2.42, "that_plane's_buckling_A": 0.09, "outermost_non-metals'_heights_beyond_those_cations_A": {"N": [-0.61, -0.61, -0.47]}, "contacts_from_the_film_to_the_electrode": [{"pair": "Al–Pt", "per_nm2": 10.9, "shortest_and_mean_A": [2.52, 2.72]}, {"pair": "Sc–Pt", "per_nm2": 14.5, "shortest_and_mean_A": [2.71, 3.13]}], "Bader_charge_of_the_electrode's_nearer_half_e_per_nm2": -5.25, "outermost_non-metals'_mean_Bader_charges_e": {"N": -2.18}, "search": "PET-MAD relaxed 192 structures, and DFT tried 4. In J/m² over the chosen one they had 0.00, 0.02, 0.01, 0.26 in r²SCAN+rVV10, roughly, and 0.00, 0.01, 0.03, 0.30 on PET-MAD."}, "top": {"outermost_cations_to_the_electrode's_first_plane_A": 2.69, "that_plane's_buckling_A": 0.27, "outermost_non-metals'_heights_beyond_those_cations_A": {"N": [0.52, 0.52], "O": [-0.07]}, "contacts_from_the_film_to_the_electrode": [{"pair": "N–Pt", "per_nm2": 7.2, "shortest_and_mean_A": [2.11, 2.11]}, {"pair": "Sc–Pt", "per_nm2": 14.5, "shortest_and_mean_A": [2.67, 3.31]}, {"pair": "Al–Pt", "per_nm2": 7.2, "shortest_and_mean_A": [3.0, 3.01]}], "Bader_charge_of_the_electrode's_nearer_half_e_per_nm2": -0.35, "outermost_non-metals'_mean_Bader_charges_e": {"N": -1.83, "O": -1.61}, "search": "PET-MAD relaxed 192 structures, and DFT tried 4. In J/m² over the chosen one they had 0.00, 0.13, 0.15, 0.17 in r²SCAN+rVV10, roughly, and 0.00, 0.12, 0.20, 0.24 on PET-MAD."}}, "r²SCAN+rVV10_structure": {"formula": "N23Sc8Al16O1Pt20", "cell_A": [[5.636, 0.0, 0.0], [-2.818, 4.905, 0.0], [-0.091, 1.763, 31.578]], "atoms_x_y_z_A": "Pt -1.74 3.94 -6.95; Pt 1.08 3.91 -6.95; Pt 2.49 1.47 -6.94; Pt -0.34 1.47 -6.94; Pt 1.08 0.67 -4.73; Pt -0.31 3.11 -4.72; Pt 3.92 0.67 -4.70; Pt 2.51 3.13 -4.70; Pt -0.32 4.75 -2.48; Pt 1.09 2.28 -2.42; Pt 2.51 4.74 -2.39; Pt 3.92 2.31 -2.39; Sc 0.81 4.90 -0.01; Al 3.69 3.22 0.00; Al 0.87 1.65 0.02; N -2.74 4.89 0.47; N 2.66 1.76 0.61; N -0.16 3.12 0.61; Al 2.73 1.66 2.50; Al -0.09 3.22 2.50; Sc 2.79 4.89 2.61; N 0.70 4.89 2.94; N 0.95 1.77 3.09; N 3.77 3.11 3.10; Al 3.69 3.21 4.98; Al 0.87 1.67 4.98; Sc 0.79 4.89 5.09; N -2.75 4.89 5.39; N 2.64 1.78 5.58; N -0.17 3.11 5.59; Al 2.72 1.68 7.46; Al -0.10 3.21 7.46; Sc 2.81 4.89 7.56; N 0.71 4.89 7.86; N 3.77 3.11 8.07; N 0.95 1.78 8.07; Al 3.68 3.21 9.95; Al 0.87 1.68 9.95; Sc 0.78 4.89 10.03; N -2.77 4.89 10.33; N 2.64 1.77 10.56; N -0.18 3.11 10.56; Al 2.72 1.66 12.44; Al -0.10 3.22 12.44; Sc 2.79 4.89 12.48; N 0.72 4.89 12.86; N 3.75 3.13 13.03; N 0.93 1.75 13.03; Al 3.69 3.23 14.91; Al 0.87 1.65 14.91; Sc 0.82 4.89 15.05; N -2.72 4.89 15.43; N 2.64 1.79 15.49; N -0.17 3.09 15.49; Al 2.74 1.66 17.36; Al -0.08 3.22 17.36; O 0.67 4.89 17.39; Sc 2.78 4.89 17.67; N 3.82 3.04 17.98; N 1.00 1.84 17.98; Pt 3.81 2.52 20.03; Pt 0.98 2.34 20.03; Pt -0.41 4.89 20.25; Pt 2.34 4.89 20.30; Pt 2.41 1.62 22.39; Pt -0.46 1.64 22.41; Pt 0.96 3.98 22.42; Pt -1.84 4.06 22.46"}}, "run_times": ["r²SCAN+rVV10 relaxation of the film's bulk crystal in VASP (12 atoms): 1,844 s on 32 vCPUs (AMD EPYC).", "r²SCAN+rVV10, PBEsol, LDA, RPBE, TASK band edges of the film's bulk crystal in VASP (12 atoms): 82 s on 32 vCPUs (Intel Xeon).", "HSE06 band edges of the film's bulk crystal in VASP (12 atoms): 927 s on 32 vCPUs (AMD EPYC).", "r²SCAN+rVV10 Berry phases and PBEsol optical permittivity of the film's bulk crystal in VASP (12 atoms): 672 s on 32 vCPUs (AMD EPYC).", "r²SCAN+rVV10 relaxation of an electrode's bulk crystal in VASP (4 atoms): 309 s on 16 vCPUs (AMD EPYC).", "r²SCAN+rVV10 relaxation and single points of a molecule in VASP, 2 runs (2 atoms): 178 to 313 s each on 16 vCPUs (AMD EPYC).", "search for an interface's structure with the learned potential PET-MAD, 4 runs (44 atoms): 231 to 264 s each on 32 vCPUs (AMD EPYC, Intel Xeon).", "first relaxation of a capacitor with the learned potential PET-MAD, 16 runs (56 to 68 atoms): 12 to 23 s each on 8 vCPUs (AMD EPYC, Intel Xeon).", "r²SCAN+rVV10 relaxation of a capacitor in VASP, with steps from PET-MAD, 16 runs (56 to 68 atoms): 666 to 1,495 s each on 32 vCPUs (AMD EPYC, Intel Xeon).", "r²SCAN+rVV10 single point of a capacitor in VASP, with Bader charges by critic2, 3 runs (68 atoms): 393 to 545 s each on 32 vCPUs (AMD EPYC, Intel Xeon).", "PBEsol, LDA, RPBE single points of a capacitor in VASP, 3 runs (68 atoms): 428 to 465 s each on 32 vCPUs (AMD EPYC).", "PBEsol single point of a capacitor in VASP, 3 runs (68 atoms): 379 to 540 s each on 32 vCPUs (AMD EPYC).", "r²SCAN+rVV10 single point of a capacitor with spin in VASP, 3 runs (68 atoms): 811 to 1,112 s each on 32 vCPUs (AMD EPYC).", "TASK single point of a capacitor in VASP, 3 runs (68 atoms): 384 to 407 s each on 32 vCPUs (AMD EPYC, Intel Xeon).", "r²SCAN+rVV10 band edges and Berry phase of a crystal that repeats the film's middle in VASP, 3 runs (12 atoms): 64 to 134 s each on 32 vCPUs (AMD EPYC, Intel Xeon)."]}